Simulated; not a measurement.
{"formula": "NaNbSe2", "space_group": "P6_3/mmc", "property": "dielectric response", "method": {"name": "r²SCAN perturbation theory, at 0 K", "program": "dft", "known_error": "In our tests against measurements, in r²SCAN, electronic permittivities over 5, in transition metals' compounds, were typically 16% too high (12 crystals), and static ones under 20 in those compounds were 13% off (10, mostly measured at room temperature)."}, "notes": ["In our tests on crystals that have gaps under 1.5 eV and no Pb or Bi, the electronic permittivity was up to 40% off.", "The indices and the reflectance, at normal incidence, hold well below the gap and above the vibrations, and the polarisability is by Clausius and Mossotti's relation. A single permittivity is a mean over directions, and the single index and the reflectance follow from the mean electronic permittivity. The principal indices are listed lowest first, and the birefringence is their spread.", "Tensors have x along a and y in the plane of a and b, and a Born tensor is that of the atom at its site's listed position, with a row for each direction of the field.", "The listed frequencies are harmonic, at Γ and transverse, with each degenerate set given once. Stability away from Γ wasn't calculated."], "caution": "Some of these results are doubtful; see the notes after them.", "structure": {"cell": {"a": 3.565, "c": 14.838}, "sites": [["Na", "2a", 0, 0, 0], ["Nb", "2b", 0, 0, 0.25], ["Se", "4f", "1/3", "2/3", 0.1395]], "relaxed_in": "r²SCAN", "starting_structure": "a calculated one from the Materials Project"}, "values": {"static_permittivity": 13.3, "electronic_permittivity": 11.7, "ionic_permittivity": 1.61, "refractive_index": 3.42, "principal_refractive_indices": [2.455, 3.815, 3.815], "birefringence": 1.36, "reflectance_below_the_gap": 0.3, "electronic_polarisability_Å3_per_formula_unit": 15.2, "static_permittivity_tensor": [[15.8, 0, 0], [0, 15.8, 0], [0, 0, 8.4]], "electronic_permittivity_tensor": [[14.6, 0, 0], [0, 14.6, 0], [0, 0, 6.03]], "born_charges_e": [{"site": "Na", "mean": 1.24, "tensor": [[0.9, 0, 0], [0, 0.9, 0], [0, 0, 1.92]]}, {"site": "Nb", "mean": -0.42, "tensor": [[-0.55, 0, 0], [0, -0.55, 0], [0, 0, -0.14]]}, {"site": "Se", "mean": -0.41, "tensor": [[-0.18, 0, 0], [0, -0.18, 0], [0, 0, -0.89]]}], "infrared_active_frequencies_cm-1": [139, 210, 260, 308], "permittivity_that_each_adds": [0.82, 0.77, 0.0, 0.02], "other_optical_frequencies_cm-1": [42, 73, 118, 159, 171, 191, 226, 260, 267, 309], "highest_polar_longitudinal_frequency_cm-1": 310}, "ground_state": {"method": "r²SCAN", "program": "dft", "energy_above_hull_meV_per_atom": 0, "magnetic_order": "none"}, "notes_on_the_results": {"notes": ["The k-mesh may be coarse for the vibrations. It wasn't refined further, since a small error in their forces would change the static permittivity by under 4%.", "The least direct gap is only 1.31 eV in r²SCAN, whose gaps are usually too narrow, so the electronic permittivity and the figures that grow with it may be too large. In our tests r²SCAN's ε∞ was 7% above measurement in GaAs, but 29% in Cu₂O, whose band edge has d states.", "Of the 1.61 that the ions add to the mean permittivity, 0.82 comes from the vibration at 139 cm⁻¹ (kinetic energy 91% Na) and 0.77 from that at 210 cm⁻¹ (91% Na). The polar vibrations' mean frequency, weighted by what each adds and taken over inverse squares, is 164 cm⁻¹.", "The lowest optical vibration's kinetic energy is 61% Se and 39% Nb, and the highest one's 61% Nb and 39% Se.", "The structure's symmetry forbids piezoelectricity.", "The remaining notes are on the crystal's structure and ground state.", "At its size, the gap in r²SCAN is typically 20 to 40% too narrow, by our tests, and can be under half the real one."]}, "run_times": {"this_property": ["r²SCAN DFPT Γ-point phonons, permittivity and Born charges with their ground state (8 atoms, 243 k-points, further k-points of its own for the field's response): 40 s on 16 vCPUs (AMD EPYC)."]}}